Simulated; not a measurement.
{"formula": "Ti3In", "space_group": "Pm-3n", "property": "Bader charges", "method": {"name": "r²SCAN, with Bader's analysis of the density", "program": "our DFT code", "known_error": "In our tests on over 100 crystals, our DFT code's and VASP's mean charges of an element differed by 0.01 e in the median, and by about 0.3 e at most, in perchlorates, where our DFT code's match a calculation with all the electrons."}, "notes": ["A Bader charge is not an oxidation state: in a salt it's usually smaller, and in an alloy it also counts how the atoms share the space.", "Our own script averages the atoms' charges, and gives any maximum of the density on a bond between two like atoms of a non-metal or metalloid to those atoms.", "Electrons between the atoms, as in an electride, count as an atom's unless the density has a maximum there.", "The remaining notes are on the crystal's structure and ground state.", "r²SCAN can give a metal moments that are too large, or that the real one lacks, and can choose the wrong order."], "caution": "The crystal's structure or ground state is in some doubt; see the notes after the results.", "values": {"mean_charges_e": {"Ti": 0.58, "In": -1.73}, "mean_basin_volumes_Å3": {"Ti": 14.9, "In": 27.5}}, "structure": {"cell": {"a": 5.248}, "sites": [["Ti", "6c", 0.25, 0, 0.5], ["In", "2a", 0, 0, 0]], "relaxed_in": "r²SCAN", "starting_structure": "a calculated one from the Alexandria database"}, "ground_state": {"method": "r²SCAN", "program": "our DFT code", "energy_above_hull_meV_per_atom": 18, "magnetic_order": "antiferromagnetic", "kind_of_order_is_decided_in_this_method": false}, "notes_on_the_results": {"notes": ["The remaining notes are on the crystal's structure and ground state.", "The crystal lies 18 meV per atom above another structure of this formula, one from the Materials Project in space group I4/mmm.", "The magnetic order is undecided, since the lowest states are too close to rank with confidence.", "In its magnetic order, a distortion shifts atoms by up to 0.01 Å, which is averaged out in the structure that is given."]}, "run_times": {"this_property": ["Our DFT code, r²SCAN single point with Bader charges (16 atoms, 432 k-points, spin-polarised): 46 s on 16 vCPUs (Intel Xeon)."]}}